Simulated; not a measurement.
{"formula": "Sr3ZnTa2O9", "space_group": "P-3m1", "property": "quasiparticle band gap", "method": {"name": "G₀W₀ from r²SCAN with the DFT code's correction for the incomplete basis and the self-energy's off-diagonal terms, without phonons or spin–orbit coupling, but for the values that name the coupling", "program": "The DFT code, with the basis correction and the off-diagonal terms from", "known_error": "In our tests on 8 compounds of Zn, G₀W₀ from r²SCAN with the basis correction and the self-energy's diagonal alone missed 4 measured band gaps by 0.3 eV on average (by 11% in the median) and by 0.6 at worst, and was too wide in 3 and too narrow in 1. It lay from 0.13 eV below to 1.20 eV above the 4 measured optical gaps, which excitons can lower, and differed from them by 18% in the median. Spin–orbit coupling was included in those tests. This record also has the off-diagonal terms, which usually narrow the gaps of Zn's oxides. With them and with spin–orbit coupling, in 3 compounds of Zn, G₀W₀ from r²SCAN missed 3 measured band gaps by 0.2 eV on average (by 9% in the median) and by 0.3 at worst, and was too wide in 2 and too narrow in 1."}, "notes": ["For the gap with spin–orbit coupling, each band edge is moved as the coupling moves it in r²SCAN.", "Excitons absorb light below this gap: by some tens of meV in a covalent semiconductor, by up to several tenths of an eV in an oxide, and by 1 to 4 eV where molecular ions or separate groups, such as NO₂⁻ or VO₄³⁻, hold them.", "Coordinates of k are in the reciprocal axes of the conventional cell."], "caution": "Some of these results are doubtful; see the notes after them.", "structure": {"cell": {"a": 5.667, "c": 6.979}, "sites": [["Sr", "1a", 0, 0, 0], ["Sr", "2d", "1/3", "2/3", 0.3399], ["Zn", "1b", 0, 0, 0.5], ["Ta", "2d", "1/3", "2/3", 0.8228], ["O", "3e", 0.5, 0, 0], ["O", "6i", 0.1699, 0.8301, 0.6738]], "relaxed_in": "r²SCAN", "starting_structure": "a calculated one from the Materials Project"}, "values": {"band_gap_eV": 5.54, "gap_type": "indirect", "valence_top_at": "near k = (0.06, 0, 0.44)", "conduction_bottom_at": "Γ", "least_direct_gap_eV": 5.8, "least_direct_gap_at": "Γ", "numerical_error_eV": 0.25, "quasiparticle_weight_at_valence_top": 0.77, "quasiparticle_weight_at_conduction_bottom": 0.82, "gap_between_the_same_states_in_r²SCAN_eV": null, "gap_between_the_same_states_with_bare_exchange_eV": null, "band_gap_with_spin_orbit_eV": 5.39, "valence_top_with_spin_orbit_at": "A", "least_direct_gap_with_spin_orbit_eV": 5.7}, "ground_state": {"method": "r²SCAN", "program": "dft", "energy_above_hull_meV_per_atom": 0, "band_gap_eV": 3.89, "band_gap_with_spin_orbit_eV": 3.73, "magnetic_order": "none"}, "notes_on_the_results": {"notes": ["In r²SCAN the valence-band top is at a point near k = (0.33, 0, 0.17), where G₀W₀'s band is too near its own top to tell which is higher.", "On 36 k-points, with the screening and the empty bands cut off at 100 eV, G₀W₀'s gap is an unconverged 5.23 eV between the two states that form the edges with the basis correction, but before the bands mix. Extrapolating the mesh, from 18 and 36 points, changes that by 0.00 eV. The DFT code's own correction for the incomplete basis, taken from two further runs on that finer mesh, one without it and one with it and with the program's own choice of bands and screening cutoff, changes it by +0.30 eV. The self-energy's off-diagonal terms, which let the bands mix, are from one more run on that mesh, and change the gap by +0.01 eV. An edge lies between the mesh's points, where the correction is interpolated. The numerical error is about ±0.25 eV, mostly from the basis. The basis's share of that error isn't measured for this crystal, but is taken as 40% of the correction, and at least 0.25 eV. That of the mixing isn't estimated, and is left out.", "Where r²SCAN mixes Zn's filled 3d levels into the valence top, the off-diagonal terms can undo part of that and raise the top, though no second code has checked by how much.", "The weights Z, the gaps between the same states and any remark on the bands' order are for the states before they mix.", "The compact d levels of Zn converge very slowly with the basis in GW, so where they form a band edge, the gap rests on the DFT code's correction for that basis, and may be off by a few tenths of an eV. Its accuracy isn't established for Zn, where the error may be larger.", "The quasiparticle equation is linearised, but for the off-diagonal terms' effect, which is the difference between its roots with and without them. The weights Z are from the runs without the basis correction.", "The DFT code gives the quasiparticle levels and their correction for the basis, and our own scripts extrapolate them in k-points and interpolate them onto a denser mesh of k-points."]}, "run_times": {"this_property": ["G₀W₀@r²SCAN quasiparticle energies with their ground state, 2 runs (15 atoms, 502 bands, 100 eV screening cutoff): 28 s (18 k-points) and 41 s (36 k-points) on 4 vCPUs (Intel Xeon).", "r²SCAN single point with band energies, 2 runs (15 atoms, 4×4×4 k-mesh): 8 s (bands at 1 k-point) and 11 s (bands at 7 k-points) on 4 vCPUs (Intel Xeon).", "G₀W₀@r²SCAN quasiparticle energies without the basis correction, with their ground state (15 atoms, 36 k-points, 502 bands, 100 eV screening cutoff): 32 s on 4 vCPUs (Intel Xeon).", "G₀W₀@r²SCAN quasiparticle energies with the basis correction, with their ground state (15 atoms, 36 k-points, 342 bands, 101 eV screening cutoff): 35 s on 4 vCPUs (Intel Xeon).", "G₀W₀@r²SCAN quasiparticle energies with the basis correction and off-diagonal terms, with their ground state (15 atoms, 36 k-points, 342 bands, 101 eV screening cutoff): 4.0 min on 4 vCPUs (Intel Xeon).", "r²SCAN+SOC single point with band energies (15 atoms, 4×4×4 k-mesh, with a search for the band edges over many further k-points): 10 s on 16 vCPUs (Intel Xeon).", "Together these used 29 vCPU-minutes."]}}